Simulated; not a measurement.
{"formula": "ScCr2GeS6", "space_group": "R3", "property": "magnetic ground state among collinear orders", "method": {"name": "r²SCAN", "program": "dft", "known_error": "On metals of V to Ni other than oxides and halides in our tests, it told rightly whether a magnet has a net moment or is an antiferromagnet in 82 of 96, made strong magnets' net moments 14% too large on average, and gave moments to 13 of 22 that have no magnetic order. Its competing phases and elements may have used any of our builds. Put on one zero, their energies agreed within 0.13 meV per atom in nine of ten, but about one magnetic run in fifty ended in another state."}, "notes": ["The moments are spins alone, and a site's is that within a sphere whose radius is about 0.4 of its atom's shortest bond.", "A label such as Cr1 counts that element's sites, in the structure's order.", "The polarisation is averaged over about 0.1 eV.", "Moments that are too large can reverse the polarisation's sign, as they do in iron.", "In our tests r²SCAN made most magnetic metals' net moments too large, a few by over half. A weak moment can be several times too large, and even a large one may not be real.", "Without a U, r²SCAN can turn an insulating sulfide or selenide with moments into a metal, as r²SCAN did GaV₄S₈ in our tests, though most such metals had no gap in HSE06 either."], "caution": "Some of these results are doubtful; see the notes after them.", "values": {"magnetic_order": "ferromagnetic", "kind_of_order_is_decided_in_this_method": true, "net_moment_μB_per_formula_unit": 5.18, "magnetisation_T": 0.33, "site_moments_μB": {"Cr1": 2.65, "Cr2": 2.7, "Ge": -0.1, "S1": -0.09, "S2": -0.09}, "spin_polarisation_at_fermi_level_percent": 49, "list_of_orders": [{"order": "parallel spins", "energy_meV_per_magnetic_atom": 0}, {"order": "spins opposed in 1/6 of the Cr1–Cr2 pairs at 4.51 Å and 1/6 at 4.56 Å", "energy_meV_per_magnetic_atom": 30}, {"order": "spins opposed in none of the Cr1–Cr2 pairs at 4.51 Å and all at 4.56 Å", "energy_meV_per_magnetic_atom": 38}, {"order": "spins opposed in all of the Cr1–Cr2 pairs at 4.51 Å and none at 4.56 Å", "energy_meV_per_magnetic_atom": 54}]}, "structure": {"cell": {"a": 6.211, "c": 16.659}, "sites": [["Sc", "3a", 0, 0, 0], ["Cr", "3a", 0, 0, 0.1944], ["Cr", "3a", 0, 0, 0.697], ["Ge", "3a", 0, 0, 0.5017], ["S", "9b", 0.0353, 0.3487, 0.7696], ["S", "9b", 0.044, 0.6922, 0.2666]], "relaxed_in": "r²SCAN", "starting_structure": "a calculated one from the Alexandria database"}, "ground_state": {"method": "r²SCAN", "program": "dft", "energy_above_hull_meV_per_atom": 116}, "notes_on_the_results": {"notes": ["By their coarse meshes of k-points, the list's energies can be several meV off.", "This is the lowest state found from ten collinear starts. The list's distances and energies, per Cr, are from rougher runs with fewer k-points, on the structure relaxed from parallel spins. With the two compared states relaxed and with the full k-points, the best other state of short period (spins opposed in 1/3 of the pairs at 4.51 Å and 1/3 at 4.56 Å) lies 53 meV per Cr higher. An order that turns over less often, as with two layers up and two down, or unevenly, as with one spin in four, lies closer to parallel spins, at +27 meV per Cr with the full k-points, but isn't counted as the best other state. At least one more order whose period is longer than the shortest in its direction lies closer too, and isn't counted either. The list leaves out further states, from +54 up.", "It isn't a half-metal: the majority spin has a gap of 0.96 eV, but the Fermi level lies 0.09 eV above it."]}}